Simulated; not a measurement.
{"formula": "Si3N4", "space_group": "P31c", "property": "large polarons", "method": {"name": "r²SCAN, by Fröhlich's model and Feynman's solution of it, from the band masses, the Born charges and the vibrations at Γ", "program": "dft", "known_error": "In our tests on six simple semiconductors and halides, the electrons' coupling lay within 20% of the value that follows from measurements in five (listed by Devreese, arXiv:cond-mat/0004497) and was half of it in CuCl (whose measured phonon we took from memory), and holes, edges of d or f bands and compounds of Pb, Bi or Po weren't tested."}, "notes": ["Masses are in electron masses, at the polar phonons' energy from each band edge, and α is the Fröhlich coupling. The model leaves out short-range forces, which can trap a carrier whatever its α.", "The remaining notes are on the crystal's structure and ground state.", "The gap in r²SCAN is typically 20 to 30% too narrow, by our tests."], "structure": {"cell": {"a": 7.752, "c": 5.619}, "sites": [["Si", "6c", 0.082, 0.5125, 0], ["Si", "6c", 0.0863, 0.8328, 0.2922], ["N", "2a", 0, 0, 0.2928], ["N", "2b", "1/3", "2/3", 0.9445], ["N", "6c", 0.0034, 0.6852, 0.0386], ["N", "6c", 0.0455, 0.3902, 0.2727]], "relaxed_in": "r²SCAN", "starting_structure": "a calculated one from the Materials Project"}, "values": {"electron_frohlich_coupling": 1.15, "electron_polaron_binding_meV": 140, "electron_polaron_mass_m_e": 1.1, "hole_frohlich_coupling": null, "hole_polaron_binding_meV": null, "hole_polaron_mass_m_e": null, "mean_longitudinal_polar_phonon_meV": 120}, "ground_state": {"method": "r²SCAN", "program": "dft", "energy_above_hull_meV_per_atom": 0, "magnetic_order": "none"}, "notes_on_the_results": {"notes": ["ε∞ is 4.02 and ε₀ is 7.70, and 1/ε∞ − 1/ε₀, as a mean over directions, is 0.119. The longitudinal polar modes that screen most lie between 63 and 140 meV.", "Electrons, at Γ: the conductivity mass is 0.93, and α uses ⟨√m⟩² = 0.80, over 2 bands. Summed over the polar modes, α is 1.15, and with a mean phonon of 120 meV the length √(ħ/2mω) is 6.3 Å. The polaron is bound by 140 meV, and its mass is 1.1.", "Holes, at M: the conductivity mass is 1.6, and α uses ⟨√m⟩² = 4.2. Summed over the polar modes, α is 2.65, and with a mean phonon of 120 meV the length √(ħ/2mω) is 2.7 Å. The polaron is bound by 329 meV, and its mass is 5.4. With the band's anisotropy, the coupling adds to the polaron's mass, to first order, as α = 5.28 would in a round band. By direction and band, the masses run from about 0.52 to 330 or more, so one mass stands for them only roughly. The polaron's binding and mass are unsure, and α is rough, since the length is too short for a model that treats the crystal as a continuum. None of these numbers for the holes counts as a value, since in some directions their band turns back short of the energy at which its mass is fitted, so that the fitted masses jump from one direction to the next, and since in r²SCAN another valley at K, or a flat stretch of the band, lies within 0.05 eV of their edge, and the model leaves that out.", "Each band within 0.12 eV of an edge is calculated out to 0.4 Å⁻¹ from it, and interpolated smoothly between the calculated directions. The conductivity mass is from the carriers' mean squared speed in those bands, by Boltzmann's weights. Their kT is set to two fifths of the phonons' energy, so that a parabolic band's current would be carried at that energy.", "For the coupling and the range of masses, a band is taken as a parabola in each direction, which understates α and the polaron's mass where it flattens further out. Where it doesn't reach the phonons' energy, the parabola is fitted where it comes nearest to that, and is rough. In the coupling, a split-off band counts by its Boltzmann factor at 300 K, or is left out if it's over 0.04 eV away and flat in some direction. A polaron's mass is the conductivity mass times the factor that Feynman's whole solution gives for the ellipsoid that best fits its band."]}, "run_times": {"this_property": ["r²SCAN DFPT Γ-point phonons, permittivity and Born charges with their ground state (28 atoms, 36 k-points, 4×4×4 k-mesh for the field's response in a reduced basis): 9.2 min on 16 vCPUs (Intel Xeon).", "r²SCAN single point with band energies, 3 runs (28 atoms, 36 k-points): from 6 s (bands at 22 k-points) to 20 s (bands at 98 k-points) on 16 vCPUs (AMD EPYC), summing to 36 s.", "r²SCAN single point with band energies, 2 runs (28 atoms, 36 k-points): 8 s (bands at 1 k-point) and 17 s (bands at 21 k-points) on 4 vCPUs (AMD EPYC).", "Together these used 2.7 vCPU-hours."]}}